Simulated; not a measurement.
{"formula": "Cs4NaCd3F12", "space_group": "Im-3m", "property": "relaxed structure and formation energy", "method": {"name": "r²SCAN", "program": "dft", "known_error": "On oxides and halides in our tests, it missed measured formation enthalpies by 0.07 eV per atom and volumes by 1% on average. Its competing phases and elements may have used any of our builds. Put on one zero, their energies agreed within 0.13 meV per atom in nine of ten, but about one magnetic run in fifty ended in another state."}, "notes": ["A learned potential took the relaxation's first steps, and DFT finished it. No distortion of lower symmetry was looked for, except any that an order of spins or orbitals brings, so the crystal may be unstable against one.", "The hull is built from a list of measured and predicted phases of these elements, in the same method. Most of those were relaxed by a learned potential and then loosely by DFT, which in a few left the potential's cell as it was.", "The states at the Fermi level are averaged over about 0.1 eV.", "A label such as F1 counts that element's sites, in the structure's order.", "The formation energy is relative to bcc Cs, bcc Na, hcp Cd and F₂ molecules.", "Our list of phases has no other structure of this formula, so none was compared.", "Without a U, r²SCAN can turn an insulating oxide or halide with moments into a metal.", "r²SCAN can give a metal moments that are too large, or that the real one lacks, and can choose the wrong order."], "caution": "Some of these results are doubtful; see the notes after them.", "values": {"formation_energy_eV_per_atom": -2.655, "energy_above_hull_meV_per_atom": 0, "cohesive_energy_eV_per_atom": 3.53, "band_gap_eV": 0.0, "states_at_fermi_level_per_eV_per_atom": 0.33, "unenhanced_sommerfeld_coefficient_mJ_per_K2_per_mol_of_atoms": 0.77, "density_g_per_cm3": 5.21, "volume_Å3_per_atom": 17.83, "magnetic_order": "ferromagnetic", "kind_of_order_is_decided_in_this_method": false, "net_moment_μB_per_formula_unit": 1.0, "dimensions_of_bonding": 3, "is_polar": false, "nearest_neighbours_Å": {"Cd–F": 2.14, "Na–F": 2.33, "Cs–F": 3.16}, "neighbours": {"Cs": "12 F at 3.16 Å [CsF₁₂ cuboctahedron]", "Na": "6 F at 2.33 Å [NaF₆ octahedron]", "Cd": "6 F (2 at 2.14 and 4 at 2.23 Å) [CdF₆ octahedron]", "F1": "2 Cd at 2.23 Å (180° apart) and 4 Cs at 3.16 Å", "F2": "1 Cd at 2.14 Å, 1 Na at 2.33 Å and 4 Cs at 3.16 Å"}, "shortest_distances_of_other_pairs_Å": {"Cs–Na": 3.87, "Cs–Cd": 3.87}, "lowest_mixture_of_other_formulas": [{"formula": "Cs3NaCd2F9", "space_group": "P-3m1", "share_of_atoms": 0.75, "formation_energy_eV_per_atom": -2.625, "structure_is_from": "Alexandria"}, {"formula": "CsCdF3", "space_group": "Pm-3m", "share_of_atoms": 0.25, "formation_energy_eV_per_atom": -2.729, "structure_is_from": "the Materials Project"}], "energy_above_that_mixture_meV_per_atom": -4}, "structure": {"cell": {"a": 8.935}, "sites": [["Cs", "8c", 0.25, 0.25, 0.25], ["Na", "2a", 0, 0, 0], ["Cd", "6b", 0, 0.5, 0.5], ["F", "12d", 0.25, 0, 0.5], ["F", "12e", 0.2609, 0, 0]], "relaxed_in": "r²SCAN", "before_relaxation": {"source": "a calculated one from the Alexandria database", "space_group": "Im-3m", "cell": {"a": 9.113}, "sites": [["Cs", "8c", 0.25, 0.25, 0.25], ["Na", "2a", 0, 0, 0], ["Cd", "6b", 0, 0.5, 0.5], ["F", "12d", 0.25, 0, 0.5], ["F", "12e", 0.2615, 0, 0]]}}, "notes_on_the_results": {"notes": ["A rougher run with slight opposed spins ended close enough in energy to parallel spins that those may not be the lowest, so the kind of order isn't decided.", "Through its 6 F, Na shares corners with 6 Cd. Through its 6 F, Cd shares corners with 2 Na and 4 Cd (Cd–F–Cd 180°). That count leaves out Cs.", "The relaxed crystal is itself among the listed phases, one from Alexandria.", "Its Fermi level lies about 0.1 eV below a gap of about 5.0 eV, with 1 hole between them for every 20 atoms. A functional without exact exchange, or a high symmetry, can spread out a carrier that the real crystal traps."]}, "run_times": {"relaxation_and_ground_state": ["The learned potential PET-MAD, first guess at the structure, which DFT may not use (20 atoms): 20 s on 4 vCPUs (AMD EPYC).", "r²SCAN single point, 6 runs (20 atoms): from 11 s (4×4×4 k-mesh, light settings) to 44 s (4×4×4 k-mesh, spin-polarised, light settings) on 4 vCPUs (Intel Xeon), summing to 2.5 min.", "r²SCAN single point, 3 runs (spin-polarised): from 16 s (20 atoms, 7×7×7 k-mesh) to 25 s (40 atoms, 32 k-points, light settings) on 16 vCPUs (Intel Xeon), summing to 57 s.", "r²SCAN relaxation (20 atoms, 5×5×5 k-mesh, spin-polarised, 5 steps): 22 s on 16 vCPUs (Intel Xeon).", "r²SCAN single point with band energies, 2 runs (20 atoms, 7×7×7 k-mesh, spin-polarised): 9 s (bands at 11 k-points) and 41 s (bands at 47 k-points) on 16 vCPUs.", "Together these used 46 vCPU-minutes."]}}